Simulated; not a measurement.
{"formula": "LaCu2Al5", "space_group": "Immm", "property": "orbital make-up of the electronic states", "method": {"name": "r²SCAN, with Löwdin's projections of the states", "program": "our DFT code", "known_error": "In our tests on 61 crystals, our DFT code and VASP agreed within 0.05 eV on a centre and 1 point on a share nine times in ten, but another choice of orbitals often changes a share by 10 to 60% of itself, and typically moves a centre by 0.1 eV, or by 0.3 for an early metal's d and 0.7 for a metal's p."}, "notes": ["Our DFT code projects the states on free atoms' orbitals, made orthogonal by Löwdin's method, and our own script averages over energy, so counts and shares are approximate.", "A shell's centre is the mean energy of the middle 80% of its filled states, over all its element's atoms, and its marks are the means around their 10% and 90% points. Its count includes its share of the bonds, so a formally empty shell has one too.", "Energies are from the Fermi level, and states are counted down to −12 eV, or −17 for La 5d and Al 3p. A shell may have gaps between its marks, so its centre is a mean and needn't be a level. Weight in a distant band can pull a mark far out, and the centre too.", "Densities of states are of both spins, and are converged to about 5%, except beside narrow peaks and in dips. Those at the Fermi level are averaged over about 0.1 eV, so beside a steep edge they take in its tail.", "The rest of the states lies in shells that aren't named, such as most elements' outer s, or in no orbital, as between the atoms. Most metals' empty p shells aren't projected on, so their neighbours' counts and shares take in part of that weight.", "The d shell of La is wide enough to take in part of the neighbours' states, so its weight in the filled states and at the Fermi level can be too high.", "The f shell of La is empty in the free atom, so its count is mixed in from other states, and its weight in the filled states and at the Fermi level depends much on the projection."], "values": {"filled_shells": {"La 5d": {"electrons_per_atom": 2.3, "centre_eV": -2.49, "lower_mark_eV": -6.2, "upper_mark_eV": -0.4}, "La 4f": {"electrons_per_atom": 0.2, "centre_eV": -1.65, "lower_mark_eV": -4.7, "upper_mark_eV": -0.2}, "Cu 3d": {"electrons_per_atom": 9.7, "centre_eV": -4.28, "lower_mark_eV": -5.0, "upper_mark_eV": -3.3}, "Al 3p": {"electrons_per_atom": 2.3, "centre_eV": -3.72, "lower_mark_eV": -7.9, "upper_mark_eV": -1.0}}, "states_at_the_fermi_level_per_eV_per_atom": 0.29, "mean_states_per_eV_per_atom_in_ranges_from_the_fermi_level": {"−1.5 to 0 eV": 0.31, "−0.3 to 0 eV": 0.3, "0 to 0.3 eV": 0.23, "0 to 1.5 eV": 0.43}, "shares_at_the_fermi_level_percent": {"Al 3p": 41, "La 5d": 24, "Cu 3d": 7, "La 4f": 5, "the rest": 23}, "states_at_the_fermi_level_per_eV_per_atom_of_its_element": {"La 5d": 0.55, "La 4f": 0.12, "Cu 3d": 0.077, "Al 3p": 0.19}}, "structure": {"cell": {"a": 4.039, "b": 7.147, "c": 9.715}, "sites": [["La", "2a", 0, 0, 0], ["Cu", "4j", 0.5, 0, 0.2558], ["Al", "2d", 0.5, 0, 0.5], ["Al", "8l", 0, 0.1871, 0.3469]], "relaxed_in": "r²SCAN", "starting_structure": "a calculated one, made by putting other elements into a structure from the Materials Project or the Crystallography Open Database and relaxing it with the learned potential PET-OMat"}, "ground_state": {"method": "r²SCAN", "program": "our DFT code", "energy_above_hull_meV_per_atom": 0, "magnetic_order": "none"}, "notes_on_the_results": {"notes": ["Within 1.5 eV of the Fermi level the density of states, per eV and atom and averaged over about 0.1 eV, is highest (0.72) at +1.15 eV. Within 1.5 eV of the Fermi level it is lowest (0.19) at +0.30 eV."]}, "run_times": {"this_property": ["Our DFT code, r²SCAN single point with density of states (8 atoms, 10×10×10 k-mesh, 19×19×19 k-mesh for the density of states): 40 s on 16 vCPUs (AMD EPYC)."]}}